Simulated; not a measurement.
{"material": "amorphous Mo₆₂B₃₈", "nominal_atomic_percent": {"B": 38.0, "Mo": 62.0}, "how_its_cells_were_made": "The learned potential PET-MAD-S 1.6 cooled 6 melts of about 100 atoms (starting temperature 3500 to 3900 K) at 95 to 110 K/ps, with its pressure corrected to DFT's, to 45% of their starting temperature, and then to 300 K in a few ps. VASP, in r²SCAN at one k-point, without spin, then relaxed each glass's atoms and volume at 0 K. So fast a quench leaves more disorder than a real glass has, and the composition may really crystallise or unmix.", "cell": "Number 4 of 6. One cell's values scatter about the glass's.", "atoms_in_the_cell": {"B": 38, "Mo": 62}, "structure": {"method": "A learned potential's quench, relaxed in r²SCAN by VASP.", "cubic_cell_side_angstrom": 10.681, "positions_angstrom": {"B": [[1.9, 2.14, 7.65], [4.26, 10.54, 5.7], [3.08, 6.62, 3.96], [9.24, 4.97, 9.9], [4.97, 2.22, 3.33], [4.84, 4.06, 6.59], [7.07, 6.99, 2.04], [2.83, 1.25, 0.99], [9.95, 5.55, 4.35], [5.62, 6.1, 2.6], [1.59, 9.13, 5.75], [9.82, 10.55, 1.9], [0.93, 3.72, 2.08], [9.5, 2.37, 4.91], [4.23, 4.58, 10.68], [2.02, 10.39, 1.19], [5.16, 7.69, 5.97], [5.63, 0.39, 9.25], [4.49, 8.27, 9.89], [6.96, 2.74, 10.66], [3.6, 7.72, 0.5], [9.74, 9.22, 3.02], [1.5, 9.9, 7.42], [2.0, 6.99, 0.44], [3.26, 2.52, 4.25], [7.2, 6.94, 9.37], [1.92, 5.44, 7.91], [4.74, 9.57, 8.84], [6.45, 3.55, 5.82], [6.89, 7.95, 6.42], [10.5, 0.88, 5.07], [8.89, 9.36, 10.17], [8.45, 9.07, 4.18], [10.0, 1.73, 9.31], [7.94, 2.64, 1.61], [10.24, 8.11, 9.38], [0.37, 8.12, 2.77], [7.8, 9.37, 5.76]], "Mo": [[8.94, 7.12, 5.68], [9.62, 3.78, 3.12], [7.86, 9.3, 1.81], [8.36, 8.52, 8.05], [0.76, 7.68, 7.46], [3.43, 6.13, 6.27], [3.67, 8.72, 4.59], [5.95, 9.98, 6.96], [0.09, 8.96, 0.8], [10.47, 10.22, 8.8], [0.66, 1.45, 1.61], [6.23, 0.95, 1.53], [5.57, 7.4, 8.17], [6.54, 7.91, 4.23], [4.51, 2.26, 10.38], [10.08, 3.34, 0.36], [8.09, 0.46, 8.41], [5.91, 2.27, 8.06], [9.11, 7.1, 2.95], [1.63, 1.32, 9.69], [2.47, 8.38, 2.23], [10.47, 1.78, 7.04], [8.67, 0.91, 0.29], [8.72, 5.93, 8.05], [3.51, 0.48, 3.09], [5.71, 3.85, 1.64], [0.5, 6.16, 9.7], [5.68, 6.58, 0.31], [2.09, 8.99, 9.71], [8.72, 7.13, 0.1], [4.9, 1.92, 5.61], [8.65, 4.09, 6.02], [3.38, 8.71, 7.19], [3.34, 6.32, 9.37], [8.01, 4.89, 1.16], [3.54, 5.85, 1.82], [0.97, 2.33, 4.0], [10.05, 9.75, 6.07], [6.09, 4.65, 9.35], [2.0, 4.12, 0.12], [2.52, 3.56, 6.14], [7.74, 1.38, 6.06], [0.54, 6.0, 1.85], [0.95, 10.16, 3.6], [0.28, 3.81, 8.5], [0.36, 5.27, 6.31], [5.23, 8.68, 2.02], [6.33, 5.74, 6.27], [3.39, 3.65, 8.56], [4.07, 10.28, 0.25], [8.31, 3.13, 8.69], [6.12, 10.61, 4.04], [0.93, 7.34, 4.63], [4.64, 4.48, 4.18], [3.59, 0.62, 8.06], [1.8, 4.85, 3.9], [8.89, 0.63, 3.59], [6.63, 9.2, 10.09], [3.13, 3.08, 2.15], [7.24, 5.34, 3.88], [2.21, 0.63, 5.74], [7.14, 2.71, 3.77]]}}, "density": {"method": "The volume that VASP's r²SCAN gave after the learned potential's quench.", "known_error": "Against 31 measured amorphous metals it was 3% high on average, and its root-mean-square error in a change was 9%.", "g_per_cm3": 8.67}, "resistivity": {"method": "Calculated by the Kubo–Greenwood formula, in r²SCAN without spin, by our plane-wave PAW DFT code, at 500 eV on a shifted 3×3×3 mesh. The formula's delta function is broadened to a half-width of 0.1 eV at 1/e of its height. The conductivity is averaged over the axes. The structure is VASP's relaxed one, with no thermal motion, so the temperature enters only by the Fermi function. Spin–orbit coupling, localisation beyond the cell, and a real sample's impurities, voids and surfaces are left out.", "known_error": "It narrowly missed our bar on 93 measured amorphous metals with under 40% of Mn, Fe and Co. It was about 10% low on average, and the root-mean-square error of the logarithm was 26% (32% among films), against 53% for one constant. By a split made afterwards, the 71 that are based on transition metals give 21% against 28%, with 83% of clearly different pairs in the right order, where our bar is 85%. All ten that measure over 300 µΩ cm came out at 0.4 to 0.7 of that. Only one of the 93 held nitrogen, and none was a boride or phosphide of an early transition metal.", "at_300_k_microohm_cm": 155.0, "at_other_broadenings_microohm_cm": {"0.05 eV": 162.0, "0.2 eV": 146.0, "0.4 eV": 137.0}, "notes_on_the_results": {"cautions": ["Among the checked alloys that were calculated at 100 to 200 µΩ cm, one constant did as well as this method (22%), so a small difference from another such alloy may not be real."]}}, "density_of_states": {"method": "Our sums over the same levels, in r²SCAN without spin, by our plane-wave PAW DFT code, each broadened by exp(−x²/s²) with s = 0.15 eV, and counting both spins.", "known_error": "It wasn't checked against measurements. A measured Sommerfeld coefficient is larger than the bare one, by the electrons' coupling to vibrations and spins.", "at_the_fermi_level_per_ev_and_atom": 0.48}, "run_times": ["r²SCAN ground state and Kubo–Greenwood sums in our DFT code (100 atoms): 120 s on 16 vCPUs (AMD EPYC)."]}